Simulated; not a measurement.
{"formula": "CaB12C2", "space_group": "Imma", "property": "refractive index and optical absorption", "method": {"name": "r²SCAN by independent particles, moved to HSE06's gap, without excitons, local fields, phonons or spin–orbit coupling", "program": "dft", "known_error": "In our tests on 54 crystals with direct gaps over 1.2 eV, it missed the refractive index measured below the gap by 3% on average, while Abbe numbers were about a quarter too high, and absorption near the edge was often only half the measured."}, "notes": ["The onsets share the error of HSE06's gap. In our tests on 150 semiconductors to which it gave 1 to 4 eV, HSE06 missed the measured gap by 0.3 eV on average, and was up to about 1 eV too narrow in ionic ones.", "Coordinates of k are in the reciprocal axes of the conventional cell.", "The remaining notes are on the crystal's structure and ground state.", "The gap in r²SCAN is typically 20 to 30% too narrow, by our tests."], "values": {"refractive_index_at_long_wavelengths": 2.73, "electronic_permittivity": 7.45, "refractive_index_at_589_nm": 2.84, "refractive_index_at_589_nm_by_polarisation": {"along a": 2.82, "along b": 2.81, "along c": 2.89}, "birefringence_at_long_wavelengths": 0.061, "birefringence_at_589_nm": 0.075, "abbe_number": null, "onset_of_direct_absorption_at_1_per_μm_eV": 3.53, "onset_above_band_gap_eV": 1.3, "onset_of_direct_absorption_at_10_per_μm_eV": 4.26, "direct_absorption_at_589_nm_per_μm": 0, "efficiency_of_an_ideal_solar_cell_0.5_μm_thick_by_direct_absorption_percent": 1.3}, "structure": {"cell": {"a": 5.6, "b": 10.02, "c": 8.032}, "sites": [["Ca", "4e", 0, 0.25, 0.1419], ["B", "8h", 0, 0.0956, 0.6779], ["B", "8h", 0, 0.1666, 0.4744], ["B", "16j", 0.1625, 0.0582, 0.3405], ["B", "16j", 0.2392, 0.0849, 0.9474], ["C", "8h", 0, 0.1614, 0.8655]], "relaxed_in": "r²SCAN", "starting_structure": "a guess, made by putting other elements into another crystal's structure, and relaxing or resizing it with learned potentials"}, "ground_state": {"method": "r²SCAN", "program": "dft", "energy_above_hull_meV_per_atom": 4, "magnetic_order": "none"}, "notes_on_the_results": {"notes": ["Every transition is moved up by 0.62 eV, which makes the least direct gap 2.60 eV, as in HSE06. The band gap in HSE06 is 2.23 eV, and without phonons nothing is absorbed between the two.", "The transition across r²SCAN's least direct gap, at the zone-boundary point k = (0.5, 0, 0.5), is forbidden or nearly so: its Kane energy 2|p|²/m is under 0.01 eV. The first transition at that point whose mean Kane energy is 1 eV or more lies 1.64 eV higher.", "Direct absorption that is under 1 per μm, but can still matter in a thick piece, begins at the least direct gap of 2.60 eV.", "Some polarisation reaches 1 per μm at 3.51 eV, and at 3.65 eV all of them do, a spread of 0.14 eV. By axis, it is first reached at 3.65 eV along a, 3.60 eV along b and 3.51 eV along c.", "Up to 10 eV, the mean ε₂, smoothed by 0.1 eV, has a peak of 12 at 7.4 eV.", "The mean index rises by 0.0865 from 656 to 486 nm, for an Abbe number of 21.3, which doesn't count, since the crystal absorbs at or near those wavelengths.", "Sunlight (AM1.5G) offers 10.2 mA/cm² above the band gap of 2.23 eV, of which a film 500 nm thick on a mirror, with no reflection at its front, absorbs 0.8 by direct transitions. With only the radiative loss of a perfect absorber with that gap, a film's efficiency would be 1.3%. With so indirect a gap a real film also absorbs with a phonon's help, as silicon does, and could be far more efficient."]}, "run_times": {"this_property": ["HSE06 single point with band energies (30 atoms, 45 k-points, bands at 6 k-points): 20 s on 16 vCPUs (AMD EPYC).", "r²SCAN single point with independent-particle optics (30 atoms, 75 k-points, 127 bands, k·p interpolation between the k-points): 35 s on 4 vCPUs (AMD EPYC).", "r²SCAN single point with independent-particle optics (30 atoms, 75 k-points, 1 k-point for the optics, 48 empty bands): 12 s on 4 vCPUs (AMD EPYC).", "Together these used 8.5 vCPU-minutes."]}}